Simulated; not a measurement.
{"formula": "LaMg2Si2", "space_group": "I4/mmm", "property": "electric field gradients and quadrupole couplings", "method": {"name": "r²SCAN", "program": "dft", "known_error": "In our tests on 74 crystals, 83 quadrupole couplings of various elements lay typically 10% from the measured ones, and within 25% four times in five, though small ones can be far off."}, "notes": ["The gradients are for atoms at rest. Vzz is the tensor's principal value of largest size. A coupling is the size of eQVzz/h, for the isotope's tabulated quadrupole moment Q (Stone, IAEA, INDC(NDS)-0833, 2021)."], "caution": "Some of these results are doubtful; see the notes after them.", "values": {"sites": {"La": {"Vzz_1e21_V_per_m2": 6.09, "asymmetry": 0.0, "Vzz_axis": "along c", "isotope": "139La", "quadrupole_coupling_size_MHz": 30.3, "highest_NQR_line_MHz": 6.5}, "Mg": {"Vzz_1e21_V_per_m2": -0.44, "asymmetry": 0.0, "isotope": "25Mg", "quadrupole_coupling_size_MHz": 2.1, "highest_NQR_line_MHz": 0.631}, "Si": {"Vzz_1e21_V_per_m2": 3.5, "asymmetry": 0.0}}}, "structure": {"cell": {"a": 4.341, "c": 11.466}, "sites": [["La", "2a", 0, 0, 0], ["Mg", "4d", 0, 0.5, 0.25], ["Si", "4e", 0, 0, 0.3947]], "relaxed_in": "r²SCAN", "starting_structure": "a calculated one from the Alexandria database"}, "ground_state": {"method": "r²SCAN", "program": "dft", "energy_above_hull_meV_per_atom": 21, "magnetic_order": "none"}, "notes_on_the_results": {"notes": ["At Mg and Si, a coarser mesh of k-points may change the gradient by up to a quarter, or by 0.04 × 10²¹ V/m² where it is small.", "The remaining notes are on the crystal's structure and ground state.", "The crystal lies 21 meV per atom above another structure of this formula, one from the Materials Project in space group P4/mmm."]}, "run_times": {"this_property": ["r²SCAN single point with electric field gradients, 2 runs (5 atoms): 13 s (1,728 k-points) and 22 s (4,000 k-points) on 4 vCPUs (AMD EPYC)."]}}